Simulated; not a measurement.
{"formula": "Dy3AgGeS7", "space_group": "P6_3", "property": "point defect", "of": {"defect": "Dy vacancy"}, "method": {"name": "HSE06 supercell at one k-point, with the atoms held where r²SCAN left them after a search in PBEsol, and corrected for its size", "program": "VASP 6.6.1, with our DFT code for the band gap and the permittivities, and pydefect 0.10.1 for the correction", "known_error": "This sort of defect wasn't checked systematically, but donors' levels deeper than 0.1 eV were 0.3 eV from measured ones on average, and anion vacancies' 0.5 eV; it binds localised holes less deeply than our study in r²SCAN, by up to 2 eV in the widest gaps."}, "notes": ["Charges from +3 to −3 were calculated, in a supercell of 48 atoms whose images lie 10.0 Å apart. There, at one mean-value k-point, away from Γ, VASP relaxed 54 defect structures with PBEsol, and then, with r²SCAN, the best at each charge that the defect held. A relaxation stops, often at its first step in the second functional, once it is predicted to gain under 4 meV more in the first or 8 meV in the second, and that gain is counted. One that runs out of steps may have up to 50 meV left. The size correction (after Kumagai and Oba) uses a static permittivity of 15.8 to 16.3 by axis.", "Only the nearest neighbours are listed, so longer bonds may be left out.", "The remaining notes are on the crystal's structure and ground state.", "Dy is calculated as trivalent, with its 4f electrons held in the core, so their moment and levels are left out. Its PAW file is pslibrary's, regenerated with an added f projector that was set by agreement with VASP.", "r²SCAN puts Cu's and Ag's filled d levels too high, so such a compound's gap is typically 0.6 to 1.1 eV too narrow, and can close."], "caution": "Some of these results are doubtful; see the notes after them.", "values": {"host_band_gap_eV": 2.92, "stable_charges": null, "transition_levels": [{"charges": "+3/+1", "above_valence_band_eV": null, "below_conduction_band_eV": null}, {"charges": "+1/-1", "above_valence_band_eV": null, "below_conduction_band_eV": null}, {"charges": "-1/-3", "above_valence_band_eV": 1.06, "below_conduction_band_eV": 1.86}]}, "structure": {"cell": {"a": 9.981, "c": 5.774}, "sites": [["Ag", "2a", 0, 0, 0], ["Dy", "6c", 0.1332, 0.361, 0.3978], ["Ge", "2b", "1/3", "2/3", 0.813], ["S", "2b", "1/3", "2/3", 0.1919], ["S", "6c", 0.107, 0.275, 0.9366], ["S", "6c", 0.1016, 0.5807, 0.6514]], "relaxed_in": "r²SCAN", "starting_structure": "a guess, made by putting other elements into another crystal's structure, and relaxing or resizing it with learned potentials"}, "ground_state": {"method": "r²SCAN", "program": "our DFT code", "energy_above_hull_meV_per_atom": 10, "magnetic_order_without_4f_moments": "none"}, "notes_on_the_results": {"notes": ["VASP then ran HSE06 on five of the defect's structures and on the perfect cell, with the atoms held. Those are the states that were stable in r²SCAN or might become so, and the hybrid hasn't tested any other charge. The valence-band top is the perfect cell's highest level, moved by r²SCAN's step from its k-point to the true top, and the gap of 2.9 eV is HSE06's by our DFT code. The 4f electrons of Dy are held in the core, so any band edge, level or trapping that they would bring is left out.", "As the Fermi level rises through the gap, the defect's charge seems to go from +3 to +1, then −1, then −3. (+3/+1) isn't settled: at a charge of +2, its electron might trap itself in so polar a crystal, and no distortion that would trap it was calculated. Whatever that state's energy, the charges +3 and +1 cross 0.21 eV above the valence-band top and 2.71 eV below the conduction-band bottom. The charge of +1 may not be stable at all, since the state at a charge of +2 may lie lower. (+1/−1) isn't settled: at a charge of 0, its hole might trap itself in so polar a crystal, and no distortion that would trap it was calculated. Whatever that state's energy, the charges +1 and −1 cross 0.71 eV above the valence-band top and 2.22 eV below the conduction-band bottom, so the acceptor level is at least that deep. The charge of +1 may not be stable at all, since the state at a charge of 0 may lie lower. (−1/−3) lies 1.06 eV above the valence-band top and 1.86 eV below the conduction-band bottom. It takes more than one electron at once (negative U), and there the charge −2 lies 0.17 eV higher.", "Counting from the valence-band top, the study from r²SCAN's energies, in the same gap, has (+3/+1) unsettled at 0.15 eV; (+1/−1) unsettled at 0.65 eV; (−1/−2) unsettled at 0.88 eV; (−2/−3) at 1.12 eV. That study's energy at a charge of −2 isn't plain r²SCAN's, whose self-interaction tends to spread a carrier. The trapped hole's energy is taken from its orbital, as calculated in the same structure without that carrier.", "At a charge of −3, its 8 nearest S (at first 2.77 to 3.20 Å away) move by up to 0.3 Å outwards, and its nearest Ag (at first 3.21 Å away) moves about 0.25 Å inwards. At a charge of −1, one S atom nearby moves 1.6 Å, and then has 1 S at 2.09 Å and 1 Ge at 2.31 Å. At a charge of +1, one S atom nearby moves 2.0 Å towards the site, and then has 2 S at 2.07 Å. At a charge of +3, one S atom nearby moves 1.9 Å towards the site, and then has 2 S at 2.06 to 2.09 Å, and 5 atoms have between them formed 3 S–S bonds of 2.06 to 2.11 Å.", "With self-interaction taken out, the study in r²SCAN traps a hole 1.12 eV from the valence-band top, at a charge of −2. Methods can differ by half an eV or more on such a carrier, even on one structure.", "At a charge of +1 at least one starting structure didn't settle, or rearranged the whole cell, and is left out. At a charge of −1 or above, the vacancy's holes can bond the anions around it in many ways. So further starting structures brought those anions together, or moved one towards the empty site. The most promising new structures, if any, were also relaxed in r²SCAN, and count where it finds them clearly lower. A still lower one isn't ruled out.", "The study in r²SCAN has these doubts, which the hybrid hasn't tested. With the Fermi level at the conduction-band bottom, Ag on Dy's site and a distant vacancy of Ag together cost 1.2 eV less, so there this vacancy may turn into such a pair.", "HSE06 often makes so wide a gap too narrow, by a few tenths of an eV or, in the widest, by over 2 eV, so levels may lie further from one edge or both than is given, and one just inside the true gap may be missed."]}, "run_times": {"this_property": ["Our DFT code, r²SCAN single point (24 atoms, 36 k-points): 14 s on 4 vCPUs (AMD EPYC).", "Our DFT code, HSE06 single point with band energies (24 atoms, 36 k-points, bands at 4 k-points): 11 min on 16 vCPUs (Intel Xeon).", "Our DFT code, r²SCAN single point with band energies (24 atoms, 45 k-points, bands at 4 k-points): 22 s on 4 vCPUs (AMD EPYC).", "Our DFT code, r²SCAN DFPT Γ-point phonons, permittivity and Born charges with their ground state (24 atoms, 45 k-points, 288-point k-mesh for the field's response in a reduced basis): 26 min on 16 vCPUs (Intel Xeon).", "pydefect, finite-size charge corrections, 76 runs: 2 to 7 s each on 4 vCPUs, summing to 3.1 min.", "Its runs, timed or not, include those on the perfect crystal, and the semilocal search for the defect's structures."]}}